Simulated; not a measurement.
{"formula": "K2MoOCl5", "space_group": "Pnma", "property": "surface energy and band edges", "of": {"face": "(1 0 0)", "termination": "half a plane of O2Cl2, with Mo at 1.27 Å, 2 Cl at 1.43 Å, 2 K at 1.91 Å, Cl at 2.99 Å, 2 Cl at 3.32 Å, Cl at 3.65 Å, 2 K at 4.73 Å, 2 Cl at 5.20 Å, Mo at 5.36 Å and O2Cl2 at 6.61 Å beneath it as cut"}, "method": {"name": "r²SCAN+rVV10 on a slab, with HSE06 for the band edges that are marked so", "program": "dft", "known_error": "Magnets with a gap are untested, and on ten faces of other crystals ionisation energies were on average 0.8 eV too low in r²SCAN and 0.4 eV off in HSE06, and up to 1.7 and 1.1 too low."}, "notes": ["The slab was started in the crystal's magnetic order, and no other was tried at the face.", "The band edges are the crystal's own, and leave out the face's states in the gap.", "The moments are sizes, for each element's outermost atoms, however deep those lie. Each is within a sphere whose radius is about 0.4 of its atom's shortest bond, so a change in that bond at the face changes the value by that alone.", "The cut leaves half of one plane on each side, and a face that ends in a whole plane can have very different values.", "The cut breaks 12.1 K–Cl (3.25 to 3.41 Å) bonds per nm², for the two new faces together.", "The slab's atoms weren't shaken in DFT, so any distortion that orders the orbitals at the face may have been missed. In our tests with a U on six faces whose ions have a choice of orbitals, shaking lowered two surface energies, by 12 and 23%.", "The slab is bare and stoichiometric. A learned potential (PET-OMat) chose its cut and starting positions, from which r²SCAN+rVV10 relaxed it, with its middle held. A reconstruction may have been missed.", "The remaining notes are on the crystal's structure and ground state.", "Without a U, the gap in r²SCAN+rVV10 of a compound with moments on an open d shell can be several times too narrow.", "r²SCAN+rVV10 can choose the wrong magnetic order, or give one to a crystal that really has none."], "structure": {"cell": {"a": 13.176, "b": 9.79, "c": 6.764}, "sites": [["K", "8d", 0.143, 0.0017, 0.1768], ["Mo", "4c", 0.4052, 0.25, 0.1742], ["O", "4c", 0.5031, 0.25, 0.019], ["Cl", "4c", 0.249, 0.25, 0.4104], ["Cl", "4c", 0.2751, 0.25, 0.926], ["Cl", "4c", 0.5002, 0.25, 0.4786], ["Cl", "8d", 0.1071, 0.5058, 0.6948]], "relaxed_in": "r²SCAN+rVV10", "starting_structure": "a measured one from the Crystallography Open Database", "slab": {"atoms": 72, "thickness_A": 26.4, "surface_cell": {"a": 6.76, "b": 9.79, "gamma": 90.0}}}, "values": {"surface_energy_J_per_m2": 0.19, "ionisation_energy_eV": 6.55, "electron_affinity_eV": 4.7, "ionisation_energy_hse06_eV": 7.42, "electron_affinity_hse06_eV": 4.36, "gap_at_face_eV": 1.64, "filled_surface_states_above_valence_top_eV": 0.22, "tensile_surface_stress_averaged_over_directions_N_per_m": 0.0, "outer_atoms_move_out_from_slab_middle_A": {"Cl": -0.07, "O": 0.04}, "moment_within_spheres_of_topmost_atoms_μB": {"Mo": 0.38}, "their_moment_within_spheres_in_the_crystal_μB": {"Mo": 0.38}}, "ground_state": {"method": "r²SCAN+rVV10", "program": "dft", "energy_above_hull_meV_per_atom": 0, "magnetic_order": "antiferromagnetic"}, "notes_on_the_results": {"notes": ["In r²SCAN+U+rVV10 (U = 2.7 eV on Mo) the crystal has a gap of 2.89 eV. Here it's relaxed and cut without the U, since our slabs can't be started from the orbitals that it fills with one. The slab's d or f electrons may still have settled in other orbitals than the crystal's, which isn't checked directly.", "Another cut of this face gives 0.25 J/m²."]}, "run_times": {"this_property": ["The learned potential PET-OMat, first guess at the structure, which DFT may not use (36 atoms): 16 s on 4 vCPUs (AMD EPYC).", "The learned potential PET-OMat, screening and relaxations of candidate slabs, 4 runs: from 95 s (at most 96 atoms, 1 face) to 10 min (at most 200 atoms, 7 faces) on 16 vCPUs (AMD EPYC), summing to 20 min.", "r²SCAN+rVV10 relaxation in a fixed cell, 6 runs (spin-polarised, cell with vacuum): from 8.8 min (36 atoms, 6 k-points, 6 steps) to 40 min (72 atoms, 4 k-points, 10 steps) on 16 vCPUs, summing to 2.2 h.", "r²SCAN+rVV10 relaxation in a fixed cell, 2 runs (108 atoms, 4 k-points, spin-polarised, cell with vacuum): 9.2 min (3 steps) and 20 min (7 steps) on 32 vCPUs (AMD EPYC).", "r²SCAN+rVV10 single point, 13 runs (spin-polarised): from 73 s (36 atoms, 18 k-points) to 7.7 min (72 atoms, 9 k-points, cell with vacuum) on 16 vCPUs, summing to 48 min.", "r²SCAN+rVV10 single point, 2 runs (108 atoms, spin-polarised, cell with vacuum): 6.6 min (4 k-points) and 13 min (6 k-points) on 32 vCPUs (AMD EPYC).", "r²SCAN+rVV10 single point with band energies, 2 runs (108 atoms, bands at 12 k-points, spin-polarised, cell with vacuum): 26 min (4 k-points) and 28 min (6 k-points) on 32 vCPUs (AMD EPYC).", "r²SCAN+rVV10 single point with band energies, 3 runs (spin-polarised): from 78 s (36 atoms, 12 k-points, bands at 1 k-point) to 17 min (72 atoms, 9 k-points, bands at 14 k-points, cell with vacuum) on 16 vCPUs (AMD EPYC), summing to 34 min.", "HSE06 single point with band energies (36 atoms, 12 k-points, bands at 2 k-points, spin-polarised): 11 min on 32 vCPUs (AMD EPYC).", "HSE06 single point, 2 runs (72 atoms, 2 k-points, spin-polarised, cell with vacuum): 23 to 54 min each on 32 vCPUs.", "HSE06 single point, 2 runs (36 atoms, 4 k-points, spin-polarised, cell with vacuum): 31 to 32 min each on 16 vCPUs (Intel Xeon).", "Together these used 181 vCPU-hours.", "These runs were for 4 cuts of its faces together."]}}